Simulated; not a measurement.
{"formula": "SrAlGe", "space_group": "P-6m2", "property": "surface energy and work function", "of": {"face": "(1 0 -1 0)", "terminations": ["Al, with Ge at 1.24 Å beneath it as cut", "Sr, with Ge at 1.24 Å beneath it as cut"]}, "method": {"name": "r²SCAN on a slab", "program": "dft", "known_error": "In our r²SCAN tests, work functions were 0.2 eV too low on average and up to 0.7 (37 faces of 16 crystals), and five elements' mean surface energies within 21% of measurement; compounds' are untested."}, "notes": ["The surface stress is rough: in our test on one face of a metal, it went from 0.8 to 1.9 N/m with the mesh and the thickness.", "The cut breaks 19.5 Sr–Al (3.44 Å), 9.8 Sr–Ge (3.44 Å) and 4.9 Al–Ge (2.48 Å) bonds per nm², for the two new faces together.", "The slab's two sides differ, so its energy and stress are their means, and any pair of numbers is in the order of the terminations.", "The slab is bare and stoichiometric. A learned potential (PET-OMat) chose its cut and starting positions, from which r²SCAN relaxed it, with its middle held. A reconstruction may have been missed, and no other thickness was tried."], "caution": "Some of these results are doubtful; see the notes after them.", "structure": {"cell": {"a": 4.298, "c": 4.772}, "sites": [["Sr", "1a", 0, 0, 0], ["Al", "1d", "1/3", "2/3", 0.5], ["Ge", "1f", "2/3", "1/3", 0.5]], "relaxed_in": "r²SCAN", "starting_structure": "a calculated one from the Materials Project", "slab": {"atoms": 24, "thickness_A": 14.9, "surface_cell": {"a": 4.3, "b": 9.54, "gamma": 90.0}}}, "values": {"mean_surface_energy_J_per_m2": 0.87, "work_function_eV": [3.86, 1.83], "mean_tensile_surface_stress_averaged_over_directions_N_per_m": 1.3, "outer_atoms_move_out_from_slab_middle_A": [{"Al": -0.14}, {"Sr": -0.2}]}, "ground_state": {"method": "r²SCAN", "program": "dft", "energy_above_hull_meV_per_atom": 0, "magnetic_order": "none"}, "notes_on_the_results": {"notes": ["Relaxing forms new Al–Al bonds of 2.65 Å, and doubles the face's cell.", "It moves Al atoms by up to 1.1 Å, so the values are of a face that has rearranged, and may no longer end as it was cut.", "Another cut of this face gives 0.9 J/m², as the mean of its two sides."]}, "run_times": {"this_property": ["The learned potential PET-OMat, first guess at the structure, which DFT may not use (3 atoms): 8 s on 4 vCPUs (Intel Xeon).", "The learned potential PET-OMat, screening and relaxations of candidate slabs, 3 runs (at most 112 atoms): from 24 s (1 face) to 76 s (12 faces) on 16 vCPUs (Intel Xeon), summing to 2.2 min.", "r²SCAN relaxation in a fixed cell, 4 runs (cell with vacuum): from 8 s (9 atoms, 81 k-points, 4 steps) to 33 s (24 atoms, 36 k-points, 5 steps) on 16 vCPUs (AMD EPYC), summing to 97 s.", "r²SCAN single point, 3 runs (cell with vacuum): from 24 s (15 atoms, 169 k-points) to 35 s (24 atoms, 78 k-points) on 16 vCPUs (AMD EPYC), summing to 88 s.", "r²SCAN single point, 4 runs: from 12 s (3 atoms, 2,366 k-points) to 74 s (3 atoms, 3,887 k-points) on 4 vCPUs (AMD EPYC), summing to 2.3 min.", "Together these used 94 vCPU-minutes.", "These runs were for 4 cuts of its faces together."]}}